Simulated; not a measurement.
{"formula": "YHf2Zn6", "space_group": "P6/mmm", "property": "relaxed structure and formation energy", "method": {"name": "r²SCAN", "program": "dft", "known_error": "On alloys and other crystals with few anions or none in our tests, it missed measured formation enthalpies by 0.05 eV per atom and volumes by 1.5% on average. Its competing phases and elements may have used any of our builds. Put on one zero, their energies agreed within 0.13 meV per atom in nine of ten, but about one magnetic run in fifty ended in another state."}, "notes": ["A learned potential took the relaxation's first steps, and DFT finished it. No distortion of lower symmetry was looked for, except any that an order of spins or orbitals brings, so the crystal may be unstable against one.", "The values with spin–orbit coupling rest on a further run, with no atom moved. All the others leave it out.", "The hull is built from a list of measured and predicted phases of these elements, in the same method. Most of those were relaxed by a learned potential and then loosely by DFT, which in a few left the potential's cell as it was.", "In our tests the cohesive energies of 22 transition metals missed by 0.4 eV per atom on average, and a compound carries its elements' errors in proportion.", "The states at the Fermi level are averaged over about 0.1 eV.", "The formation energy is relative to hcp Y (ferromagnetic in r²SCAN, unlike the real metal; the moments lower that metal by about 40 meV per Y atom), hcp Hf and hcp Zn.", "Our list of phases has no other structure of this formula, so none was compared."], "structure": {"cell": {"a": 7.491, "c": 3.229}, "sites": [["Y", "1a", 0, 0, 0], ["Hf", "2c", "1/3", "2/3", 0], ["Zn", "6k", 0.3388, 0, 0.5]], "relaxed_in": "r²SCAN", "before_relaxation": {"source": "a calculated one from the Alexandria database", "space_group": "P6/mmm", "cell": {"a": 7.605, "c": 3.212}, "sites": [["Y", "1a", 0, 0, 0], ["Hf", "2c", "1/3", "2/3", 0], ["Zn", "6k", 0.3386, 0, 0.5]]}}, "values": {"formation_energy_eV_per_atom": -0.303, "energy_above_hull_meV_per_atom": 40, "cohesive_energy_eV_per_atom": 3.16, "band_gap_eV": 0.0, "states_at_fermi_level_per_eV_per_atom": 0.45, "unenhanced_sommerfeld_coefficient_mJ_per_K2_per_mol_of_atoms": 1.06, "density_g_per_cm3": 8.87, "volume_Å3_per_atom": 17.44, "magnetic_order": "none", "formation_energy_with_spin_orbit_eV_per_atom": -0.302, "band_gap_with_spin_orbit_eV": 0.0, "states_at_fermi_level_with_spin_orbit_per_eV_per_atom": 0.45, "dimensions_of_bonding": 3, "is_polar": false, "nearest_neighbours_Å": {"Zn–Zn": 2.41, "Hf–Zn": 2.96, "Y–Zn": 3.01}, "neighbours": {"Y": "12 Zn at 3.01 Å and 2 Y at 3.23 Å", "Hf": "12 Zn at 2.96 Å and 2 Hf at 3.23 Å", "Zn": "3 Zn (1 at 2.41 and 2 at 2.54 Å), 4 Hf at 2.96 Å and 2 Y at 3.01 Å"}, "lowest_mixture_of_other_formulas": [{"formula": "HfZn2", "space_group": "Fd-3m", "share_of_atoms": 0.667, "formation_energy_eV_per_atom": -0.288, "structure_is_from": "the Materials Project"}, {"formula": "YZn2", "space_group": "Imma", "share_of_atoms": 0.333, "formation_energy_eV_per_atom": -0.453, "structure_is_by_analogy": true}], "energy_above_that_mixture_meV_per_atom": 40}, "notes_on_the_results": {"notes": ["No lower state came from starting with parallel or opposed spins."]}, "run_times": {"relaxation_and_ground_state": ["The learned potential PET-MAD, first guess at the structure, which DFT may not use (9 atoms): 13 s on 4 vCPUs (AMD EPYC).", "r²SCAN single point, 11 runs: from 8 s (9 atoms, 275 k-points, light settings) to 32 s (18 atoms, 150 k-points, spin-polarised, light settings) on 4 vCPUs (AMD EPYC), summing to 3.1 min.", "r²SCAN single point (18 atoms, 198 k-points, spin-polarised, light settings): 24 s on 16 vCPUs (AMD EPYC).", "r²SCAN relaxation (9 atoms, 300 k-points, 4 steps): 22 s on 4 vCPUs (AMD EPYC).", "r²SCAN single point with band energies (9 atoms, 324 k-points, bands at 144 k-points): 10 s on 16 vCPUs (AMD EPYC).", "r²SCAN single point with density of states (9 atoms, 144 k-points, 1,152-point k-mesh for the density of states): 15 s on 4 vCPUs (AMD EPYC).", "r²SCAN+SOC single point with density of states (9 atoms, 144 k-points, 1,152-point k-mesh for the density of states): 19 s on 16 vCPUs (AMD EPYC).", "Together these used 30 vCPU-minutes."]}}